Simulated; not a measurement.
{"formula": "C4H16Cl4N2O2Pd", "space_group": "P2_1/c", "property": "relaxed structure and formation energy", "method": {"name": "r²SCAN+rVV10", "program": "dft", "known_error": "On molecular and organic crystals with hydrogen in our tests, none with a Hubbard U, it put 14 formation energies 0.1 eV per atom below their measured enthalpies, and made volumes 5% too small, on average. Its competing phases and elements may have used any of our builds. Put on one zero, their energies agreed within 0.13 meV per atom in nine of ten, but about one magnetic run in fifty ended in another state."}, "notes": ["The hull is built from a list of measured and predicted phases of these elements, in the same method. Most of those were relaxed by a learned potential and then loosely by DFT, which in a few left the potential's cell as it was.", "In our tests the cohesive energies of 22 transition metals missed by 0.4 eV per atom on average, and a compound carries its elements' errors in proportion.", "The formation energy leaves out zero-point energy, which matters with so much hydrogen, and in our tests those of compounds rich in N–H bonds lay 0.06 to 0.19 eV per atom below their measured enthalpies.", "The cohesive energy is relative to free atoms, and not to free molecules.", "An organic compound can lie far above the hull and still keep, since its bonds change only over high barriers.", "The groups are judged by their atoms' distances, and leave out bonds to metals.", "A label such as H1 counts that element's sites, in the structure's order.", "The formation energy is relative to N₂ molecules, H₂ molecules, fcc Pd (ferromagnetic in r²SCAN+rVV10, unlike the real metal; the moments lower that metal by about 10 meV per Pd atom), graphite, O₂ molecules and Cl₂ molecules.", "Another structure of this formula may hold other molecules, as an isomer does, and then isn't a form of the same compound.", "In a crystal of molecules, the gap in r²SCAN+rVV10 was typically 35 to 45% narrower than by G₀W₀ in our tests."], "caution": "Some of these results are doubtful; see the notes after them.", "values": {"formation_energy_eV_per_atom": -0.558, "energy_above_hull_meV_per_atom": 90, "cohesive_energy_eV_per_atom": 3.77, "band_gap_eV": 2.19, "density_g_per_cm3": 2.09, "volume_Å3_per_atom": 10.2, "magnetic_order": "none", "covalent_groups_of_non_metals_per_formula_unit": {"C4H12N2": 1, "H2O": 2}, "dimensions_of_bonding": 0, "is_polar": false, "nearest_neighbours_Å": {"H–O": 0.97, "N–H": 1.03, "H–C": 1.09, "H–Cl": 2.24, "Pd–Cl": 2.3}, "neighbours": {"N": "2 H at 1.03 and 1.05 Å (108° apart) and 2 C at 1.49 Å (C–N–C 111°)", "H1": "1 O at 0.97 Å, facing 1 Cl at 2.24 Å (O–H···Cl 177°)", "H2": "1 O at 0.97 Å, facing 1 Cl at 2.56 Å (O–H···Cl 129°)", "H3": "1 N at 1.03 Å, facing 1 Cl at 2.49 Å (N–H···Cl 124°)", "H4": "1 N at 1.05 Å, facing 1 O at 1.74 Å (N–H···O 163°)", "H5, H6, H7 and H8": "1 C at 1.09 Å", "Pd": "4 Cl (2 at 2.30 and 2 at 2.32 Å) [PdCl₄ square]", "C1 and C2": "2 H at 1.09 Å (109 to 110° apart), 1 N at 1.49 Å and 1 C at 1.51 Å (N–C–C 109 to 110°)", "O": "2 H at 0.97 Å (106° apart)", "Cl1": "1 H at 2.24 Å (bonded to another atom) and 1 Pd at 2.32 Å", "Cl2": "1 Pd at 2.30 Å"}, "lowest_mixture_of_other_formulas": [{"formula": "NH4Cl", "space_group": "P-43m", "share_of_atoms": 0.414, "formation_energy_eV_per_atom": -0.706, "structure_is_from": "the Materials Project"}, {"formula": "(H3O)Cl", "space_group": "R3m", "share_of_atoms": 0.345, "formation_energy_eV_per_atom": -0.969, "structure_is_from": "the Materials Project"}, {"formula": "C", "share_of_atoms": 0.121}, {"formula": "CH4", "space_group": "I-43m", "share_of_atoms": 0.086, "formation_energy_eV_per_atom": -0.258, "structure_is_from": "the Materials Project"}, {"formula": "Pd", "share_of_atoms": 0.035}], "energy_above_that_mixture_meV_per_atom": 90}, "measured": ["Measured at 173 K: a = 8.547 Å, b = 7.073 Å, c = 10.916 Å and β = 111.50° (Adams et al., Crystal Growth & Design, 2005; COD 4504611). The relaxed volume is 3.7% smaller. In the measured cell, the relaxed fractional coordinates put every atom but H within 0.09 Å of its measured place, and every H within 0.28 Å. A measured place of H is often rough, above all where it was found with X-rays, which hardly see H and put it too near the atom that it is bonded to.", "Measured: volume 10.51 Å³/atom (100 K, diffraction)."], "structure": {"cell": {"a": 8.564, "b": 6.859, "c": 10.84, "beta": 111.76}, "sites": [["N", "4e", 0.3268, 0.0173, 0.4162], ["H", "4e", 0.1527, 0.5938, 0.1445], ["H", "4e", 0.1921, 0.1268, 0.6503], ["H", "4e", 0.2337, 0.0212, 0.3233], ["H", "4e", 0.2702, 0.0269, 0.4866], ["H", "4e", 0.3235, 0.711, 0.4239], ["H", "4e", 0.3763, 0.1825, 0.919], ["H", "4e", 0.4627, 0.6877, 0.8534], ["H", "4e", 0.4963, 0.1676, 0.3529], ["Pd", "2a", 0, 0, 0], ["C", "4e", 0.4149, 0.674, 0.9332], ["C", "4e", 0.4463, 0.182, 0.4313], ["O", "4e", 0.2295, 0.4986, 0.1312], ["Cl", "4e", 0.0128, 0.1759, 0.8209], ["Cl", "4e", 0.2856, 0.0309, 0.1119]], "relaxed_in": "r²SCAN+rVV10", "before_relaxation": {"source": "a measured one from the Crystallography Open Database", "space_group": "P2_1/c", "cell": {"a": 8.547, "b": 7.073, "c": 10.916, "beta": 111.5}, "sites": [["N", "4e", 0.3269, 0.0205, 0.4151], ["H", "4e", 0.167, 0.587, 0.141], ["H", "4e", 0.191, 0.088, 0.652], ["H", "4e", 0.2467, 0.0264, 0.334], ["H", "4e", 0.2768, 0.034, 0.4742], ["H", "4e", 0.3302, 0.7329, 0.4256], ["H", "4e", 0.3917, 0.2018, 0.9216], ["H", "4e", 0.4587, 0.6869, 0.8662], ["H", "4e", 0.4976, 0.169, 0.3639], ["Pd", "2a", 0, 0, 0], ["C", "4e", 0.4117, 0.6678, 0.9338], ["C", "4e", 0.4494, 0.1778, 0.4316], ["O", "4e", 0.22, 0.5026, 0.1265], ["Cl", "4e", 0.0141, 0.165, 0.8213], ["Cl", "4e", 0.2847, 0.0336, 0.1101]]}}, "notes_on_the_results": {"notes": ["DFT reaches this structure both by itself and after a learned potential has taken the relaxation's first steps. No distortion of lower symmetry was looked for, except any that an order of spins or orbitals brings, so the crystal may be unstable against one.", "The strongest bonds, judged by their lengths, form separate C₄H₁₂N₂, PdCl₄ and H₂O groups, and the shortest contact between those is H–O at 1.74 Å. Between atoms other than H it is N–O at 2.75 Å.", "Another structure of this formula, a measured one (COD 2228494) in space group P2_1/c too but with its atoms arranged differently, lies 13 meV per atom above the crystal.", "No moments survive from a start with parallel spins.", "Whether the band gap is direct is left open, since the calculated cell is nearly 2 copies of a smaller one, whose bands it folds together."]}, "run_times": {"relaxation_and_ground_state": ["The learned potential PET-MAD, first guess at the structure, which DFT may not use (58 atoms): 29 s on 4 vCPUs (AMD EPYC).", "r²SCAN+rVV10 single point, 2 runs (58 atoms, 18 k-points, spin-polarised): 7 to 20 s each on 16 vCPUs.", "r²SCAN+rVV10 relaxation, 3 runs (58 atoms): from 22 s (12 k-points, 9 steps) to 42 s (18 k-points, 10 steps) on 16 vCPUs (Intel Xeon), summing to 89 s.", "r²SCAN+rVV10 single point with band energies, 2 runs (58 atoms, 18 k-points): 10 s (bands at 35 k-points) and 35 s (bands at 56 k-points) on 16 vCPUs.", "Together these used 45 vCPU-minutes."]}}